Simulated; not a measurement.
{"formula": "YCuSnS3", "space_group": "P2_1/m", "property": "infrared spectrum", "method": {"name": "r²SCAN, from the harmonic vibrations at Γ and the Born charges", "program": "dft", "known_error": "In our tests of r²SCAN on 200 measured infrared and Raman lines of 41 crystals, half of the frequencies were within 1.6% and nine in ten within 7%, soft ones worst, but no intensity was compared with a measurement."}, "notes": ["By symmetry, the optical modes are 9Ag + 6Bg, seen in Raman spectra alone; and 8Au + 10Bu, seen in infrared spectra alone.", "Only a few kinds of bond are examined in naming a mode's motion, so it may also stretch others.", "The lines are at their harmonic, transverse frequencies. Stability away from Γ wasn't calculated. Intensities are areas, averaged over directions and for a mole of the formula as it's written. A relative one has the largest as 100, and is null where symmetry forbids the line. Brackets give the direction of the field that is absorbed. Only the main shares of the kinetic energy are given.", "The values leave out spin–orbit coupling.", "The remaining notes are on the crystal's structure and ground state.", "r²SCAN puts Cu's and Ag's filled d levels too high, so such a compound's gap is typically 0.6 to 1.1 eV too narrow, and can close."], "caution": "Some of these results are doubtful; see the notes after them.", "values": {"infrared_active_lines": 18, "strongest_line_cm-1": 210, "its_intensity_km_per_mol": 773, "total_intensity_km_per_mol": 2948, "highest_polar_longitudinal_frequency_cm-1": 321, "lines": [{"frequency_cm-1": 54, "symmetry": "Au (∥ b)", "relative_intensity": 4, "raman_active": false, "kinetic_energy": "Sn 41%, Y 33%, S 19%"}, {"frequency_cm-1": 59, "symmetry": "Ag", "relative_intensity": null, "raman_active": true, "kinetic_energy": "Sn 47%, Cu 44%"}, {"frequency_cm-1": 69, "symmetry": "Bg", "relative_intensity": null, "raman_active": true, "kinetic_energy": "Sn 82%"}, {"frequency_cm-1": 71, "symmetry": "Ag", "relative_intensity": null, "raman_active": true, "kinetic_energy": "Sn 67%, Cu 29%"}, {"frequency_cm-1": 72, "symmetry": "Bu (⊥ b)", "relative_intensity": 1, "raman_active": false, "kinetic_energy": "Cu 69%, Sn 24%"}, {"frequency_cm-1": 78, "symmetry": "Au (∥ b)", "relative_intensity": 0, "raman_active": false, "kinetic_energy": "Y 63%, S 33%"}, {"frequency_cm-1": 81, "symmetry": "Ag", "relative_intensity": null, "raman_active": true, "kinetic_energy": "Cu 58%, Sn 30%"}, {"frequency_cm-1": 85, "symmetry": "Bu (⊥ b)", "relative_intensity": 2, "raman_active": false, "kinetic_energy": "Y 36%, Sn 34%, S 18%"}, {"frequency_cm-1": 92, "symmetry": "Bu (⊥ b)", "relative_intensity": 17, "raman_active": false, "kinetic_energy": "Cu 42%, Sn 33%, S 17%"}, {"frequency_cm-1": 99, "symmetry": "Ag", "relative_intensity": null, "raman_active": true, "kinetic_energy": "Sn 48%, Cu 39%"}, {"frequency_cm-1": 109, "symmetry": "Bg", "relative_intensity": null, "raman_active": true, "kinetic_energy": "Cu 76%"}, {"frequency_cm-1": 115, "symmetry": "Au (∥ b)", "relative_intensity": 14, "raman_active": false, "kinetic_energy": "Cu 42%, Y 37%"}, {"frequency_cm-1": 130, "symmetry": "Au (∥ b)", "relative_intensity": 0, "raman_active": false, "kinetic_energy": "Y 61%, S 19%"}, {"frequency_cm-1": 134, "symmetry": "Bu (⊥ b)", "relative_intensity": 15, "raman_active": false, "kinetic_energy": "Y 43%, Sn 33%"}, {"frequency_cm-1": 168, "symmetry": "Bu (⊥ b)", "relative_intensity": 5, "raman_active": false, "kinetic_energy": "Y 85%"}, {"frequency_cm-1": 199, "symmetry": "Au (∥ b)", "relative_intensity": 89, "raman_active": false, "kinetic_energy": "S 61%, Y 25%"}, {"frequency_cm-1": 206, "symmetry": "Ag", "relative_intensity": null, "raman_active": true, "kinetic_energy": "S 95%"}, {"frequency_cm-1": 208, "symmetry": "Bg", "relative_intensity": null, "raman_active": true, "kinetic_energy": "S 98%"}, {"frequency_cm-1": 210, "symmetry": "Bu (⊥ b)", "relative_intensity": 100, "raman_active": false, "kinetic_energy": "S 64%, Y 28%"}, {"frequency_cm-1": 213, "symmetry": "Au (∥ b)", "relative_intensity": 13, "raman_active": false, "kinetic_energy": "S 77%, Y 21%"}, {"frequency_cm-1": 219, "symmetry": "Bu (⊥ b)", "relative_intensity": 56, "raman_active": false, "kinetic_energy": "S 81%", "motion": "stretches Cu–S"}, {"frequency_cm-1": 220, "symmetry": "Ag", "relative_intensity": null, "raman_active": true, "kinetic_energy": "S 89%", "motion": "stretches Cu–S"}, {"frequency_cm-1": 232, "symmetry": "Ag", "relative_intensity": null, "raman_active": true, "kinetic_energy": "S 85%", "motion": "stretches Cu–S"}, {"frequency_cm-1": 238, "symmetry": "Bu (⊥ b)", "relative_intensity": 22, "raman_active": false, "kinetic_energy": "S 72%, Y 17%", "motion": "stretches Cu–S"}, {"frequency_cm-1": 238, "symmetry": "Au (∥ b)", "relative_intensity": 4, "raman_active": false, "kinetic_energy": "S 66%, Y 25%"}, {"frequency_cm-1": 247, "symmetry": "Bg", "relative_intensity": null, "raman_active": true, "kinetic_energy": "S 98%"}, {"frequency_cm-1": 251, "symmetry": "Bg", "relative_intensity": null, "raman_active": true, "kinetic_energy": "S 81%, Cu 16%", "motion": "stretches Cu–S"}, {"frequency_cm-1": 265, "symmetry": "Au (∥ b)", "relative_intensity": 17, "raman_active": false, "kinetic_energy": "S 85%"}, {"frequency_cm-1": 267, "symmetry": "Bu (⊥ b)", "relative_intensity": 1, "raman_active": false, "kinetic_energy": "S 91%", "motion": "stretches Cu–S"}, {"frequency_cm-1": 272, "symmetry": "Ag", "relative_intensity": null, "raman_active": true, "kinetic_energy": "S 94%", "motion": "stretches Cu–S"}, {"frequency_cm-1": 285, "symmetry": "Bu (⊥ b)", "relative_intensity": 21, "raman_active": false, "kinetic_energy": "S 77%, Y 17%"}, {"frequency_cm-1": 293, "symmetry": "Ag", "relative_intensity": null, "raman_active": true, "kinetic_energy": "S 98%"}, {"frequency_cm-1": 303, "symmetry": "Bg", "relative_intensity": null, "raman_active": true, "kinetic_energy": "S 98%"}]}, "structure": {"cell": {"a": 4.006, "b": 10.279, "c": 6.708, "beta": 106.36}, "sites": [["Y", "2a", 0, 0, 0], ["Cu", "2e", 0.4539, 0.25, 0.9482], ["Sn", "2e", 0.5911, 0.25, 0.5095], ["S", "2e", 0.0671, 0.25, 0.153], ["S", "4f", 0.3735, 0.0692, 0.7312]], "relaxed_in": "r²SCAN", "starting_structure": "a calculated one from the Alexandria database"}, "ground_state": {"method": "r²SCAN", "program": "dft", "energy_above_hull_meV_per_atom": 27, "magnetic_order": "none"}, "notes_on_the_results": {"notes": ["The second strongest line, at 199 cm⁻¹, is 89% as strong as the strongest, so a small error could make them change places.", "The Born charges, as means over directions and each element's atoms, are 4.01 for Y, 0.38 for Cu, 3.47 for Sn and −2.62 for S. A line's dipole needn't follow from the mean Born charges, since their principal values run from 2.98 to 4.83 for Y, from 0.12 to 0.68 for Cu, from 2.69 to 4.58 for Sn and from −3.83 to −1.67 for S."]}, "run_times": {"this_property": ["r²SCAN DFPT Γ-point phonons, permittivity and Born charges with their ground state (12 atoms, 56 k-points, further k-points of its own for the field's response): 58 s on 16 vCPUs (AMD EPYC)."]}}